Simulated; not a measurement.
{"formula": "RhTe6I3", "space_group": "R-3c", "property": "point defect", "of": {"defect": "interstitial H"}, "method": {"name": "r²SCAN+rVV10 supercell at one k-point, searched from several starting structures in PBEsol, corrected for its size, and set against HSE06's band edges", "program": "VASP 6.6.1, with our DFT code for the band edges and the permittivity, and pydefect 0.10.1 for the correction", "known_error": "Hydrogen's levels were 0.07 eV from measured ones on average in eight semiconductors; formation energies were 0.5 eV off for Schottky and Frenkel pairs, nearly all in halides, and a like calculation of neutral oxygen vacancies was 0.8 eV off."}, "notes": ["Charges from +1 to −1 were calculated, in a supercell of 60 atoms whose images lie 10.0 Å apart. There, at one mean-value k-point, away from Γ, VASP relaxed 13 defect structures with PBEsol, and then, with r²SCAN+rVV10, the best at each charge that the defect held. A relaxation stops, often at its first step in the second functional, once it is predicted to gain under 4 meV more in the first or 8 meV in the second, and that gain is counted. One that runs out of steps may have up to 50 meV left. The size correction (after Kumagai and Oba) uses a static permittivity of 14 to 43 by axis.", "H₂ is taken as no richer than at 1000 K and 1 bar, and all else is at 0 K. Steam and hydrogen's other gaseous compounds are counted only as solids at 0 K, so in a crystal that hydrogen reduces easily the true formation energy is higher.", "The remaining notes are on the crystal's structure and ground state.", "Without spin–orbit coupling, a narrow gap in r²SCAN+rVV10 of a compound of Sb, Te, Hg or Tl can be too wide as well as too narrow.", "With spin–orbit coupling a gap in r²SCAN+rVV10 is usually too narrow, so it needn't be nearer the real one than the gap without."], "caution": "Some of these results are doubtful; see the notes after them.", "structure": {"cell": {"a": 15.436, "c": 9.989}, "sites": [["Rh", "6a", 0, 0, 0.25], ["Te", "36f", 0.0679, 0.1635, 0.095], ["I", "18e", 0.7319, 0, 0.25]], "relaxed_in": "r²SCAN+rVV10", "starting_structure": "a calculated one from the Materials Project"}, "values": {"host_band_gap_eV": 1.43, "stable_charges": [1, 0, -1], "transition_levels": [{"charges": "+1/0", "above_valence_band_eV": 1.02, "below_conduction_band_eV": 0.41}, {"charges": "0/-1", "above_valence_band_eV": 1.02, "below_conduction_band_eV": 0.41}], "formation_energy_with_fermi_level_at_valence_band_top_eV": {"+1": 0.82, "0": 1.84, "-1": 2.86}, "formation_energy_with_fermi_level_in_mid_gap_eV": 1.53, "growth_for_these_energies": {"favours_the_defect": "most", "chemical_potentials_from_elements_at_0_K_eV": {"H": -0.71}, "in_equilibrium_with": ["H₂ gas at 1000 K and 1 bar"]}, "unpaired_electrons": {"+1": 0, "0": 1, "-1": 0}, "capture_of_a_carrier": {"charge_before": 0, "captures": "hole", "zero_phonon_line_eV": 1.02, "relaxation_energy_eV": 0.37, "mean_phonon_energy_meV": null, "huang_rhys_factor": null, "classical_barrier_to_nonradiative_capture_eV": null, "emission_peak_if_radiative_eV": 0.65, "emission_width_at_300_K_eV": 0.34}}, "ground_state": {"method": "r²SCAN+rVV10", "program": "our DFT code", "energy_above_hull_meV_per_atom": 0, "magnetic_order": "none"}, "notes_on_the_results": {"notes": ["Aligned by the mean electrostatic potential, HSE06's valence-band top lies 0.20 eV below r²SCAN+rVV10's, and its conduction-band bottom 0.12 eV above r²SCAN+rVV10's, whose gap is 1.10 eV with the supercell's settings. These values leave out spin–orbit coupling, which narrows the ground state's gap by 0.11 eV. Unless it is said below, a deep level stays put while those edges move, so its depth changes by that edge's shift.", "At a charge of +1, it has 2 I at 1.90 to 2.01 Å. At a charge of 0, with one unpaired electron and 64% of the atoms' spin on one Te and one I, it has 1 Te at 1.72 Å. At a charge of −1, it has 1 Te at 1.74 Å.", "At a charge of 0 the defect can capture a hole from the valence-band top, which frees 1.02 eV. The atoms then rearrange, by 15.5 amu^½ Å in mass-weighted distance, and give 0.37 eV to phonons, so the emission peaks at 0.65 eV. Of that relaxation, 0.05 eV is the correction for the cell's size, mostly for the ions' polarisation beyond it. The motion and its forces are only those within the cell. An atom moves by 1.5 Å or more, so that distance is too long if a like site lies nearer. By the forces that set off that motion, the phonons' mean energy is 31 meV, and so the Huang–Rhys factor is 12. That makes the band 0.25 eV wide at half its height in the cold, and 0.34 eV at 300 K. The two states' parabolas cross 0.29 eV up, which is the classical barrier to capture without light. Any error in HSE06's gap passes into these energies. One pair of parabolas doesn't describe so long a move, so the phonons' energy, the Huang–Rhys factor and the barrier can't be trusted. In our tests in GaN, this method's emission peaks were 0.15 to 0.9 eV too low.", "The charge 0 is stable by only 0.01 eV, which is within this method's error, so it may not be stable at all. Only its likeliest places were calculated, so a lower one may have been missed. Only the nearest neighbours are listed, so longer bonds may be left out.", "The remaining notes are on the crystal's structure and ground state.", "The ground state's band edges weren't searched for again with spin–orbit coupling, so its gap with that may be too wide."]}, "run_times": {"this_property": ["Our DFT code, r²SCAN single point, 2 runs (20 atoms): 26 s (3×3×3 k-mesh) and 47 s (4×4×4 k-mesh) on 4 vCPUs (AMD EPYC).", "Our DFT code, r²SCAN single point with band energies, 2 runs (20 atoms, 3×3×3 k-mesh): 15 s (bands at 25 k-points) and 18 s (bands at 37 k-points) on 16 vCPUs (AMD EPYC).", "Our DFT code, r²SCAN single point with band energies (20 atoms, 3×3×3 k-mesh, bands at 4 k-points): 22 s on 4 vCPUs (Intel Xeon).", "Our DFT code, HSE06 single point with band energies (20 atoms, 3×3×3 k-mesh, bands at 5 k-points): 4.5 min on 32 vCPUs (Intel Xeon).", "Our DFT code, r²SCAN DFPT Γ-point phonons, permittivity and Born charges with their ground state (20 atoms, 32 k-points, 250-point k-mesh for the density and further k-points of its own for the field's response): 5.4 min on 16 vCPUs (AMD EPYC).", "pydefect, finite-size charge corrections, 19 runs: 2 to 8 s each on 4 vCPUs, summing to 51 s.", "Its runs, timed or not, include those on the perfect crystal, and any on an element, but not those behind its hull of competing phases."]}}